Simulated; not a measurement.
{"formula": "Rb2CrCl3F", "space_group": "Immm", "property": "effective masses", "method": {"name": "r²SCAN+U+rVV10 without spin–orbit coupling or phonons, as the bare bands' conductivity masses, averaged over each edge's carriers at 300 K", "program": "The DFT code and BoltzTraP2 26.3.1"}, "notes": ["A carrier's mass is the harmonic mean over directions.", "The distance to the next band is the least at one k-point, among the states within 0.1 eV of the edge.", "The masses are averaged over magnetic domains.", "The moments are held in their order, which a real crystal may have lost at 300 K. Another order, even of nearly the same energy, can halve or double a heavy mass.", "Values are capped at 50 mₑ. A heavier mass is only rough, and the interpolation's noise can make it far too light.", "These masses can depend strongly on the U, and with the same U two codes differed by a quarter in one of our tests. Real carriers in such a crystal may hop as small polarons, which are left out.", "The remaining notes are on the crystal's structure and ground state.", "In our tests on five chlorides and bromides, the gap in r²SCAN with a U was up to 1.5 eV too narrow. We have tested no fluoride, whose gap may be several eV too narrow.", "r²SCAN+U+rVV10 can choose the wrong magnetic order, or give one to a crystal that really has none."], "caution": "Some of these results are doubtful; see the notes after them.", "values": {"electron_mass_mₑ": 3.2, "electron_masses_by_direction_mₑ": {"along b": 2.1, "along a": 2.8, "along c": 9.8}, "electron_density_of_states_mass_mₑ": 3.0, "effective_density_of_conduction_states_at_300_K_per_cm3": 1.3e+20, "distance_to_the_next_conduction_band_of_its_spin_eV": 1.77, "hole_mass_mₑ": 2.1, "hole_masses_by_direction_mₑ": {"along b": 0.72, "along c": "over 50", "along a": "over 50"}, "hole_density_of_states_mass_mₑ": 8.0, "effective_density_of_valence_states_at_300_K_per_cm3": 5.6e+20, "distance_to_the_next_valence_band_of_its_spin_eV": 1.27}, "structure": {"cell": {"a": 4.012, "b": 5.201, "c": 16.649}, "sites": [["Rb", "4i", 0, 0, 0.3509], ["Cr", "2a", 0, 0, 0], ["Cl", "2d", 0.5, 0, 0.5], ["Cl", "4i", 0, 0, 0.155], ["F", "2b", 0, 0.5, 0.5]], "relaxed_in": "r²SCAN+U+rVV10 (U = 1 eV on Cr)", "starting_structure": "a calculated one from the Alexandria database"}, "ground_state": {"method": "r²SCAN+U+rVV10", "program": "dft", "energy_above_hull_meV_per_atom": 19, "magnetic_order": "antiferromagnetic"}, "notes_on_the_results": {"notes": ["Holes: 0.72 mₑ along b, 140 along c and 2300 along a, with a harmonic mean of 2.15. Their density-of-states mass, with all bands and valleys, is 7.95 mₑ. At the edge's own wavevector, the next band of its spin lies 1.34 eV lower. Among the states within 0.1 eV of the edge, that vertical distance falls to about 1.27 eV.", "The gap of these bands, 1.15 eV, is well under HSE06's, 2.70, but HSE06 can overstate the gaps of such compounds, so either may be the nearer.", "The magnetic cell is twice as large as the crystal's primitive cell. That folds the bands, so the next band can be the same one, brought from another wavevector.", "The remaining notes are on the crystal's structure and ground state.", "The lowest calculated mixture of competing phases rests on the fitted energy of Cr, with which that metal's compounds are usually off by 0.1 eV for each of its atoms, and seldom by over 0.3. Alloys and other metal-rich compounds of Cr are left out in r²SCAN+U+rVV10, and one of them might lower the mixture."], "on_the_method": {"known_error": "We have no test on magnets or on bands as narrow as its electrons', whose masses depend strongly on the functional and the U, and whose real carriers often hop as small polarons."}}, "run_times": {"this_property": ["r²SCAN+U+rVV10 single point with band energies, 6 runs (14 atoms, 144 k-points, spin-polarised): from 13 s (bands at 50 k-points) to 76 s (bands at 290 k-points) on 16 vCPUs, summing to 2.8 min.", "BoltzTraP2, band interpolation and Boltzmann transport (14 atoms, 4 bands, 567 irreducible k-points): 4 s on 4 vCPUs (Intel Xeon).", "Together these used 44 vCPU-minutes."]}}